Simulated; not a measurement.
{"title": "W dissolved in ZrC", "series": ["Guests in ZrC, between the sites", "Guests in ZrC, on the Zr site", "W in conducting carbides, between the sites", "W in conducting carbides, on a metal's site"], "method": "Plane-wave PAW DFT in our DFT code, in a neutral periodic cell of the ideal crystal, of fixed size, at 0 K, with no zero-point energy or spin–orbit coupling. The learned potential PET-OMat-S 1.0 proposed starting structures, and gives none of the values. r²SCAN relaxed them with quicker settings: a 2×2×2 k-mesh, a smearing of 0.2 eV, coarser grids, larger cores for a host's late metals, and plane waves that fade out around 390 eV. r²SCAN's energies are single points at those structures, on a 5×5×5 mesh (interpolated from a coarser one) with that cutoff at 390 eV and a search for lower electronic and magnetic states, and are extrapolated from a smearing of 0.1 eV to none. PBEsol, RPBE and optB86b-vdW gave single points on the coarse mesh, with spin only where r²SCAN has moments and with those structures stretched to each one's own lattice, and take r²SCAN's correction for the mesh.", "definitions": "A solution energy is that of putting one guest atom in the crystal, and is positive where that costs energy. The guest comes from body-centred cubic W. A removed host atom goes to a reservoir at either of two limits. Each is where the host meets that pure element (hexagonal close-packed Zr; diamond) or, if that comes first, where the other element's vacancies cost nothing. Each method has its own limits, which are named as in r²SCAN. These are outer bounds, which ignore antisites, the host's other compounds and any that the guest would form. A relaxation volume is by how much the defect would swell a free crystal, from the cell's pressure. The strain energy is roughly what that swelling would take off the solution energy, and hasn't been taken off. A route's highest saddle includes the making of any vacancy, and so is its activation energy in equilibrium, along its easiest direction. Routes and sites that aren't listed aren't compared, and may be lower.", "known_errors": "These solution energies haven't been checked against measurements. Interstitials' barriers in compounds haven't been checked against measurements. In compounds, activation energies were on average 51% off the measured ones, and 9 of 10 were too high. That misses our mark for the values. In tests, a final mesh 1.6 times as dense moved 9 solution energies by 0.03 eV on average (0.9% of their size, and 0.06 eV at most). Cells of twice the size moved 15 solution energies by 0.05 eV on average (1.4% of their size, and 0.19 eV at most). VASP in our DFT code's place moved 9 solution energies by 0.01 eV on average (0.3% of their size, and 0.03 eV at most).", "doubts": ["Some of these results are doubtful; see the notes after them."], "host": {"name": "ZrC", "structure": "rock salt", "space_group": "Fm-3m (225)", "r²SCAN lattice constants, Å": [4.712, 4.712, 4.712], "r²SCAN bulk modulus, GPa": 230, "supercell": "128 sites, at least 13.33 Å from their images", "formation energy, eV per atom": {"r²SCAN": -1.06, "PBEsol": -0.93, "RPBE": -0.92, "optB86b-vdW": -0.99}, "r²SCAN mean Bader charges, e": {"Zr": 2.0, "C": -2.0}, "r²SCAN chemical potentials, in eV from the pure elements'": {"Zr-rich (where C vacancies cost nothing)": {"Zr": -0.98, "C": -1.14}, "C-rich": {"Zr": -2.13, "C": 0.0}}}, "sites": {"on the Zr site": {"solution energy, eV": {"against pure Zr": {"r²SCAN": 1.89, "PBEsol": 1.57, "RPBE": 1.66, "optB86b-vdW": 1.69}, "Zr-rich (where C vacancies cost nothing)": {"r²SCAN": 0.91, "PBEsol": 0.67, "RPBE": 0.69, "optB86b-vdW": 0.9}, "C-rich": {"r²SCAN": -0.23, "PBEsol": -0.3, "RPBE": -0.19, "optB86b-vdW": -0.29}}, "agreement": "r²SCAN, PBEsol, RPBE and optB86b-vdW put its value against pure Zr from 1.57 to 1.89 eV, a spread of 17% of r²SCAN's value.", "in r²SCAN": {"guest's nearest atoms' distances, Å": {"C": [2.24, 2.24, 2.25, 2.25, 2.27, 2.27]}, "guest's Bader charge, e": 1.8, "guest's Bader volume, Å³": 12.5, "guest's moment, μB": 0.0, "relaxation volume, Å³": -7.4, "those distances in the perfect crystal, Å": {"C": [2.36, 2.36, 2.36, 2.36, 2.36, 2.36]}, "guest's distance from the site, Å": 0.01, "largest move of a host atom, Å": 0.11, "strain energy of the fixed cell, eV": 0.02, "atoms around the guest (x y z from it, Å)": "C 0.01 -2.24 0.00; C -2.24 0.01 0.00; C 0.01 0.01 -2.25; C 0.01 0.01 2.25; C 2.27 0.01 0.00; C 0.01 2.27 0.00; Zr -2.34 -2.34 0.00; Zr 0.01 -2.34 -2.35; Zr -2.34 0.01 2.35; Zr 0.01 -2.34 2.35; Zr -2.34 0.01 -2.35; Zr 2.36 -2.34 0.00; Zr -2.34 2.36 0.00; Zr 2.36 0.01 -2.35; Zr 0.01 2.36 -2.35; Zr 2.36 0.01 2.35; Zr 0.01 2.36 2.35; Zr 2.36 2.36 0.00"}}, "added, as an interstitial": {"solution energy, eV": {"r²SCAN": 8.52, "PBEsol": 8.96, "RPBE": 8.44, "optB86b-vdW": 8.85}, "agreement": "r²SCAN, PBEsol, RPBE and optB86b-vdW put it from 8.44 to 8.96 eV, a spread of 6% of r²SCAN's value.", "in r²SCAN": {"form": "The guest lies off the sites, 2.03 Å from the nearest.", "guest's nearest atoms' distances, Å": {"C": [1.98, 1.98, 1.98, 1.98], "Zr": [2.52, 2.52, 2.52, 2.52]}, "guest's Bader charge, e": 1.14, "guest's Bader volume, Å³": 11.4, "guest's moment, μB": 0.0, "relaxation volume, Å³": 28.7, "atoms around the guest (x y z from it, Å)": "C -1.14 -1.14 -1.14; C 1.14 1.14 -1.14; C 1.14 -1.15 1.14; C -1.15 1.14 1.14; Zr 1.44 -1.46 -1.46; Zr 1.45 1.45 1.45; Zr -1.46 -1.46 1.44; Zr -1.46 1.44 -1.46", "strain energy of the fixed cell, eV": 0.35}}}, "compared": {"Zr-rich (where C vacancies cost nothing)": {"lowest of these sites": {"r²SCAN": "Zr site", "PBEsol": "Zr site", "RPBE": "Zr site", "optB86b-vdW": "Zr site"}, "each route's highest saddle over the guest on its lowest site, eV": {"as an interstitial": {"r²SCAN": 8.96, "PBEsol": 9.33, "RPBE": 8.85, "optB86b-vdW": 8.97}, "by Zr vacancies": {"r²SCAN": 12.54, "PBEsol": 12.87, "RPBE": 11.53, "optB86b-vdW": 12.93}}, "lowest of these routes": {"r²SCAN": "as an interstitial", "PBEsol": "as an interstitial", "RPBE": "as an interstitial", "optB86b-vdW": "as an interstitial"}}, "C-rich": {"lowest of these sites": {"r²SCAN": "Zr site", "PBEsol": "Zr site", "RPBE": "Zr site", "optB86b-vdW": "Zr site"}, "each route's highest saddle over the guest on its lowest site, eV": {"as an interstitial": {"r²SCAN": 10.1, "PBEsol": 10.3, "RPBE": 9.73, "optB86b-vdW": 10.16}, "by Zr vacancies": {"r²SCAN": 11.39, "PBEsol": 11.9, "RPBE": 10.65, "optB86b-vdW": 11.74}}, "lowest of these routes": {"r²SCAN": "as an interstitial", "PBEsol": "as an interstitial", "RPBE": "as an interstitial", "optB86b-vdW": "as an interstitial"}}}, "notes_on_the_results": {"doubts": ["The route by Zr vacancies has doubts, which its own record lists."]}, "run_times": ["r²SCAN relaxation of the perfect supercell, in our DFT code (128 atoms): 56 s on 16 vCPUs (AMD EPYC).", "r²SCAN single points at the full cutoff, on the fine mesh with a search for lower electronic states, and on the coarse mesh, in our DFT code, 6 runs (128 to 129 atoms): 396 to 785 s each on 16 vCPUs (AMD EPYC).", "single points in PBEsol, RPBE, optB86b-vdW, in our DFT code, 3 runs (128 to 129 atoms): 83 to 410 s each on 8 vCPUs (AMD EPYC).", "relaxations of a reference crystal or molecule in each functional, in our DFT code, 8 runs (1 to 8 atoms): 4 to 13 s each on 8 vCPUs (AMD EPYC).", "a search for single sites' forms with the learned potential PET-OMat-S 1.0, which only proposes structures (128 atoms): 56 s on 4 vCPUs (AMD EPYC).", "r²SCAN relaxations of one site, in our DFT code (128 atoms): 157 s on 8 vCPUs (AMD EPYC).", "a search for forms and paths with the learned potential PET-OMat-S 1.0, which only proposes structures (129 atoms): 649 s on 8 vCPUs (Intel Xeon).", "a stretch of the search for the lowest path, which is many r²SCAN relaxations and elastic bands, in our DFT code, 2 runs (129 atoms): 3 to 3,057 s each on 16 vCPUs (AMD EPYC).", "single points in HSE06, in our DFT code (129 atoms): 1,044 s on 32 vCPUs (Intel Xeon)."]}